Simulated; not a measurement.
{"material": "amorphous SiO₂/largely crystalline HfO₂ with an oxide layer of 75% Zr and 25% Ca", "family": "dipole layers between amorphous silica and largely crystalline hafnia", "design": {"dopant": "Zr", "codopant": "Ca", "share": 25}, "added_cations_1e14_per_cm2": {"Ca": 1.81, "Zr": 5.44}, "method": "Learned potentials made this structure. NEP89 quenched the two films, and PET-MAD relaxed them, and then, with every mass set to 25 u, melted the middle of the stack at 5000 K, held it at 3200 K for 4.5 ps, cooled it to 1400 K in 9 ps and then to 100 K, and relaxed it. r²SCAN at 500 eV (PAW, Γ point, dipole correction) then relaxed it for up to 12 steps, towards 0.12 eV/Å. Atoms tagged 0 stayed where the potentials put them, and those tagged 2 moved as one body. The undoped stacks' and crystalline oxides' values were calculated beforehand in the DFT code, with the same PAW files. A threshold shift is the vacuum step of a blank, which is the same stack with a layer of HfO₂, less this stack's.", "check_against_measurements": "This method missed its check: for six elements, differences between mean shifts were 0.32 V off, where 0.25 was allowed and predicting no change gives 0.44. That supports a large change's direction, and not its size. The other quantities are unchecked. No measured shift was compared for Ca. No measured shift was compared for Zr.", "limits": "There is no silicon channel, gate metal or fixed charge, and the layer was put at the interface by hand. The potentials have no explicit long-range electrostatics. PET-MAD's energies favour large dipoles more than r²SCAN's do, so it probably exaggerates differences between layers. The slab's free faces can set its gap. The melt's height is fixed by an assumed volume for each oxide, which the added thickness mostly repeats.", "note": "This is one small glass. Its step scatters from glass to glass by 0.6 to 1.2 V, depending on the layer, so only the mean of many is a prediction. A state's shares are as the DFT code divides it among the atoms, and another division would give other shares.", "zero_of_the_shifts": "The blank only adds HfO₂ to HfO₂, which should shift nothing, yet its vacuum step lies 0.26 ± 0.05 V from that of the stack with no layer, for an unknown cause. So the zero of these shifts is unsure by about that much, and those from the blank were mostly more negative than the measured ones.", "threshold_shift_of_all_cells_V": {"mean": -0.308, "standard_error": 0.065, "cells": 126, "mean_from_the_stack_with_no_layer": -0.053}, "r2SCAN": {"vacuum_step_hafnia_less_silica_eV": -0.665, "slab_gap_eV": 4.242, "highest_filled_state_shares": {"Si": 0.0, "O": 0.95, "Hf": 0.03, "Zr": 0.02, "Ca": 0.0}, "lowest_empty_state_shares": {"Si": 0.03, "O": 0.4, "Hf": 0.02, "Zr": 0.54, "Ca": 0.02}, "threshold_shift_V": -0.843, "largest_force_left_eV_per_angstrom": 0.06, "dopants": {"Ca": {"effective_coordination_number": 5.23, "oxygen_bond_angstrom": 2.435, "share_of_its_oxygens_on_Si": 0.75, "share_of_its_oxygens_on_Hf": 0.25}, "Zr": {"effective_coordination_number": 5.36, "oxygen_bond_angstrom": 2.083, "share_of_its_oxygens_on_Si": 0.46, "share_of_its_oxygens_on_Hf": 0.46}}, "Si_O_Si_bridges": 39, "oxygens_on_one_Si": 18, "O_O_bonds": 0}, "structure_from_the_learned_potentials": {"cell_angstrom": [10.5, 10.5, 29.0], "elements": "Si O O O O O O Si O Si O O Si O Si Si O O O O O O O Si O Si Si Si O Si O O Si O Si O O O Si Si O O O O O O Si Si O O O O O O Si Si O O O O O Si Si O O O O Si O Si O Si O Hf Hf O Hf Hf Hf O O Hf Hf O O Hf Hf O Hf O O O O O O O Hf O Hf Hf O O O Hf O O O O O O Hf O O Hf O O O Hf O O O Hf O O O Hf O Hf O O O O O O O Hf Hf O Hf Hf O O O O O O O Zr Zr O O Zr Zr O Zr Zr O O Ca O O O O O Ca O", "tags": "0001010101010001011001101010100111000001011010011110001100101100101111101222212122212212112121222111122122112211111112222221122111212121122121111111111111111111111111", "positions_angstrom": [[4.192, 7.309, 6.19], [10.113, 2.678, 6.866], [5.676, 0.878, 5.068], [2.386, 3.079, 11.219], [7.445, 2.252, 6.573], [3.444, 10.329, 10.614], [2.158, 2.069, 6.344], [5.042, 10.102, 10.464], [2.629, 6.923, 5.962], [3.009, 0.364, 14.043], [1.363, 6.406, 8.29], [2.518, 7.119, 10.663], [7.486, 5.762, 8.524], [6.693, 7.176, 8.411], [5.198, 10.013, 5.887], [7.773, 0.42, 9.524], [8.448, 8.192, 6.323], [8.063, 5.25, 9.97], [7.468, 7.064, 13.914], [10.499, 6.681, 5.922], [5.989, 3.708, 5.2], [0.019, 3.942, 10.525], [1.375, 9.062, 9.428], [3.377, 1.341, 7.14], [9.293, 0.926, 15.068], [1.363, 6.176, 6.662], [8.091, 1.889, 14.615], [5.959, 2.256, 5.95], [5.716, 10.206, 11.962], [1.162, 3.162, 7.026], [6.44, 9.789, 6.908], [9.227, 5.332, 12.254], [1.286, 7.37, 9.641], [8.019, 0.628, 11.124], [8.837, 1.728, 7.17], [5.156, 6.067, 5.83], [8.263, 9.516, 8.726], [6.666, 4.734, 7.57], [5.213, 7.354, 9.028], [8.746, 7.386, 14.899], [4.788, 8.552, 5.283], [5.96, 2.355, 11.725], [4.822, 6.136, 10.02], [4.737, 2.256, 7.05], [6.085, 0.46, 9.499], [1.644, 3.34, 8.581], [6.424, 5.077, 5.976], [10.355, 5.29, 16.308], [8.54, 3.165, 13.724], [2.302, 9.471, 13.632], [3.685, 1.308, 12.923], [8.926, 6.031, 7.84], [8.643, 1.626, 8.778], [3.774, 10.405, 6.556], [6.748, 1.01, 12.113], [9.571, 5.319, 10.671], [4.245, 7.67, 7.787], [7.83, 5.786, 5.475], [5.226, 8.588, 10.024], [1.404, 4.589, 6.339], [10.105, 7.908, 14.239], [2.078, 0.07, 9.724], [8.938, 6.659, 6.33], [8.978, 0.225, 6.558], [1.929, 1.3, 14.793], [2.813, 1.052, 8.637], [10.436, 6.688, 10.328], [1.253, 2.86, 10.104], [0.953, 1.198, 10.197], [3.864, 6.485, 11.335], [1.992, 6.246, 13.97], [8.029, 9.513, 7.116], [9.449, 2.022, 17.886], [9.551, 1.463, 23.506], [4.304, 9.296, 22.405], [0.805, 7.857, 23.929], [6.052, 1.461, 23.506], [6.016, 5.255, 19.666], [9.551, 6.712, 23.505], [4.065, 9.111, 20.326], [2.553, 8.18, 22.112], [7.801, 9.299, 22.408], [2.553, 6.709, 23.502], [0.679, 4.166, 15.474], [0.799, 5.416, 23.871], [0.802, 4.045, 22.403], [0.486, 8.144, 18.151], [7.797, 5.419, 23.878], [2.754, 0.099, 19.707], [1.285, 9.202, 19.941], [7.803, 2.611, 23.932], [7.148, 0.909, 13.673], [6.053, 2.932, 22.117], [1.019, 9.229, 16.391], [7.804, 7.86, 23.932], [4.302, 7.857, 23.931], [7.801, 4.049, 22.406], [2.319, 3.951, 17.781], [6.422, 0.468, 19.919], [2.765, 7.343, 20.072], [3.092, 10.225, 17.812], [2.552, 2.929, 22.111], [4.3, 2.608, 23.93], [1.571, 8.027, 14.813], [7.798, 0.17, 23.881], [9.54, 0.21, 21.921], [5.762, 4.631, 13.411], [4.6, 1.189, 19.396], [0.805, 2.608, 23.93], [2.548, 0.205, 21.92], [9.692, 5.58, 19.789], [6.65, 0.584, 17.796], [6.505, 6.68, 18.261], [0.648, 2.998, 18.549], [3.5, 5.102, 12.056], [4.297, 6.368, 19.338], [7.891, 4.711, 20.175], [0.803, 9.296, 22.404], [9.551, 8.184, 22.117], [6.048, 0.208, 21.92], [0.799, 0.166, 23.873], [4.302, 4.046, 22.403], [2.549, 5.455, 21.919], [7.432, 9.255, 19.993], [4.412, 4.061, 20.34], [6.053, 6.709, 23.505], [6.046, 5.458, 21.919], [3.891, 3.022, 18.742], [9.961, 4.685, 17.806], [9.552, 9.643, 17.993], [4.303, 0.166, 23.876], [0.901, 6.688, 19.765], [6.053, 8.182, 22.117], [1.278, 1.685, 17.119], [9.54, 5.459, 21.92], [4.715, 0.21, 16.938], [7.491, 2.444, 17.882], [9.552, 2.933, 22.117], [2.552, 1.46, 23.503], [4.453, 7.091, 17.293], [4.302, 5.415, 23.875], [5.935, 3.742, 18.324], [2.626, 7.672, 18.084], [0.447, 4.041, 20.25], [4.133, 2.211, 16.811], [4.326, 10.458, 14.997], [9.169, 7.198, 18.648], [7.612, 8.44, 18.057], [2.426, 2.943, 15.88], [0.606, 6.702, 16.55], [4.526, 7.276, 12.592], [4.169, 3.129, 12.375], [10.364, 0.393, 16.607], [3.722, 7.668, 15.327], [3.977, 5.82, 14.25], [7.687, 4.974, 13.572], [7.554, 1.958, 19.869], [7.294, 2.491, 15.877], [1.07, 4.472, 13.038], [4.504, 5.439, 16.177], [8.184, 8.269, 16.103], [3.21, 3.756, 14.154], [2.174, 2.028, 19.553], [8.998, 5.716, 15.366], [5.554, 8.772, 13.921], [5.58, 8.812, 17.154]]}, "structure_after_r2SCAN": {"cell_angstrom": [10.5, 10.5, 29.0], "elements": "Si O O O O O O Si O Si O O Si O Si Si O O O O O O O Si O Si Si Si O Si O O Si O Si O O O Si Si O O O O O O Si Si O O O O O O Si Si O O O O O Si Si O O O O Si O Si O Si O Hf Hf O Hf Hf Hf O O Hf Hf O O Hf Hf O Hf O O O O O O O Hf O Hf Hf O O O Hf O O O O O O Hf O O Hf O O O Hf O O O Hf O O O Hf O Hf O O O O O O O Hf Hf O Hf Hf O O O O O O O Zr Zr O O Zr Zr O Zr Zr O O Ca O O O O O Ca O", "tags": "0001010101010001011001101010100111000001011010011110001100101100101111101222212122212212112121222111122122112211111112222221122111212121122121111111111111111111111111", "positions_angstrom": [[4.192, 7.309, 6.19], [10.113, 2.678, 6.866], [5.676, 0.878, 5.068], [2.336, 3.092, 11.221], [7.445, 2.252, 6.573], [3.438, 10.298, 10.585], [2.158, 2.069, 6.344], [5.041, 10.1, 10.454], [2.629, 6.923, 5.962], [2.987, 0.375, 13.97], [1.363, 6.406, 8.29], [2.52, 7.148, 10.636], [7.486, 5.762, 8.524], [6.693, 7.176, 8.411], [5.198, 10.013, 5.887], [7.767, 0.423, 9.526], [8.448, 8.192, 6.323], [8.052, 5.253, 9.968], [7.458, 7.065, 13.869], [10.499, 6.681, 5.922], [5.989, 3.708, 5.2], [-0.024, 3.929, 10.482], [1.354, 9.068, 9.404], [3.377, 1.341, 7.14], [9.311, 0.963, 15.009], [1.363, 6.176, 6.662], [8.086, 1.91, 14.594], [5.959, 2.256, 5.95], [5.714, 10.215, 11.948], [1.162, 3.162, 7.026], [6.44, 9.789, 6.908], [9.237, 5.338, 12.24], [1.277, 7.381, 9.632], [8.008, 0.638, 11.12], [8.837, 1.728, 7.17], [5.156, 6.067, 5.83], [8.263, 9.516, 8.726], [6.666, 4.734, 7.57], [5.213, 7.354, 9.028], [8.747, 7.39, 14.84], [4.788, 8.552, 5.283], [5.96, 2.373, 11.716], [4.811, 6.132, 10.005], [4.737, 2.256, 7.05], [6.08, 0.462, 9.482], [1.644, 3.34, 8.581], [6.424, 5.077, 5.976], [10.346, 5.291, 16.258], [8.512, 3.19, 13.697], [2.268, 9.484, 13.571], [3.659, 1.311, 12.837], [8.926, 6.031, 7.84], [8.643, 1.626, 8.778], [3.774, 10.405, 6.556], [6.736, 1.025, 12.109], [9.566, 5.321, 10.66], [4.245, 7.67, 7.787], [7.83, 5.786, 5.475], [5.244, 8.588, 10.018], [1.404, 4.589, 6.339], [10.1, 7.898, 14.159], [2.068, 0.068, 9.717], [8.938, 6.659, 6.33], [8.978, 0.225, 6.558], [1.931, 1.324, 14.731], [2.813, 1.052, 8.637], [10.433, 6.691, 10.316], [1.226, 2.859, 10.096], [0.936, 1.193, 10.173], [3.849, 6.492, 11.313], [1.974, 6.242, 13.931], [8.029, 9.513, 7.116], [9.448, 1.992, 17.864], [9.54, 1.431, 23.44], [4.293, 9.265, 22.339], [0.794, 7.826, 23.863], [6.042, 1.43, 23.44], [6.001, 5.25, 19.604], [9.54, 6.681, 23.439], [4.061, 9.079, 20.258], [2.542, 8.148, 22.046], [7.79, 9.268, 22.342], [2.542, 6.678, 23.436], [0.666, 4.167, 15.423], [0.788, 5.385, 23.805], [0.792, 4.014, 22.337], [0.468, 8.14, 18.096], [7.786, 5.387, 23.812], [2.753, 0.072, 19.639], [1.272, 9.19, 19.867], [7.793, 2.58, 23.866], [7.13, 0.925, 13.67], [6.042, 2.9, 22.051], [1.001, 9.235, 16.336], [7.793, 7.829, 23.866], [4.291, 7.826, 23.865], [7.79, 4.017, 22.34], [2.309, 3.941, 17.742], [6.4, 0.446, 19.862], [2.753, 7.309, 20.009], [3.115, 10.222, 17.741], [2.542, 2.898, 22.045], [4.29, 2.577, 23.864], [1.553, 8.033, 14.764], [7.787, 0.138, 23.815], [9.53, 0.178, 21.855], [5.732, 4.662, 13.38], [4.577, 1.186, 19.38], [0.794, 2.576, 23.864], [2.537, 0.174, 21.854], [9.683, 5.572, 19.733], [6.628, 0.61, 17.753], [6.472, 6.695, 18.209], [0.642, 2.979, 18.509], [3.469, 5.112, 12.022], [4.26, 6.323, 19.253], [7.881, 4.68, 20.082], [0.792, 9.264, 22.338], [9.54, 8.152, 22.051], [6.037, 0.177, 21.854], [0.788, 0.135, 23.807], [4.292, 4.015, 22.338], [2.538, 5.423, 21.853], [7.412, 9.228, 19.919], [4.404, 4.047, 20.283], [6.042, 6.678, 23.439], [6.036, 5.426, 21.853], [3.88, 3.004, 18.7], [9.951, 4.67, 17.744], [9.546, 9.642, 17.954], [4.292, 0.135, 23.81], [0.886, 6.675, 19.692], [6.043, 8.151, 22.051], [1.271, 1.685, 17.052], [9.529, 5.427, 21.854], [4.719, 0.217, 16.854], [7.497, 2.458, 17.88], [9.541, 2.902, 22.051], [2.542, 1.428, 23.437], [4.433, 7.111, 17.237], [4.291, 5.384, 23.809], [5.914, 3.737, 18.272], [2.61, 7.68, 18.029], [0.434, 4.032, 20.192], [4.121, 2.209, 16.762], [4.308, 10.472, 14.916], [9.15, 7.172, 18.572], [7.608, 8.427, 17.996], [2.428, 2.95, 15.844], [0.609, 6.697, 16.49], [4.514, 7.282, 12.566], [4.152, 3.145, 12.347], [10.347, 0.398, 16.565], [3.699, 7.688, 15.274], [3.95, 5.83, 14.217], [7.655, 4.989, 13.531], [7.531, 1.933, 19.844], [7.3, 2.491, 15.87], [1.028, 4.45, 13.04], [4.471, 5.451, 16.14], [8.202, 8.295, 16.034], [3.209, 3.762, 14.117], [2.15, 1.996, 19.49], [8.991, 5.73, 15.326], [5.554, 8.768, 13.913], [5.588, 8.819, 17.03]]}, "run_times": ["melt and quench of 2 cells with the learned potential PET-MAD, 64 runs (166 atoms): 1,982 to 6,646 s each on 4 vCPUs (AMD EPYC, Intel Xeon).", "r²SCAN relaxation, 126 runs (166 atoms): 110 to 870 s each on 16 vCPUs (AMD EPYC, Intel Xeon).", "HSE06 single point, 4 runs (166 atoms): 451 to 991 s each on 16 vCPUs (AMD EPYC, Intel Xeon)."]}